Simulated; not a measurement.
{"formula": "CaPt2Ge", "space_group": "Cmcm", "property": "optical response and colour of a metal", "method": {"name": "r²SCAN", "program": "dft", "known_error": "In our tests on 21 metals, its reflectance near 633 nm missed the measured one by 4 percentage points in the median, but by 19 to 28 in copper, TiN and AuAl₂, and in an earlier test by 38 in VN."}, "notes": ["The spectrum is that of independent particles, without local fields or spin–orbit coupling. The free electrons' damping isn't calculated, but taken as 0.1 eV. The transitions between bands are smeared by 0.1 eV, and their lifetimes, which would smooth peaks and dips, are left out.", "A reflectance is a flat surface's at normal incidence, and the colour is that of its mirror reflection in daylight. They and ε are means over polarisations. The film is free-standing and has that mean ε, and the sunlight is AM1.5G. The sphere is far smaller than the wavelength, and a value for a range is a mean over photon energy.", "The lowest plasmon is taken as the first energy at which ε₁ rises through zero with an ε₂ under 2, or under 5 if that zero is sharp. The strongest peak of energy loss can lie far higher. Over 8 eV ε₁ often grazes zero, so the plasmon can be many eV wide, and another zero could have counted. Its energy hasn't been tested against measurement."], "structure": {"cell": {"a": 3.955, "b": 10.314, "c": 7.128}, "sites": [["Ca", "4c", 0, 0.0519, 0.25], ["Pt", "8f", 0, 0.3584, 0.0526], ["Ge", "4c", 0, 0.7675, 0.25]], "relaxed_in": "r²SCAN", "starting_structure": "a calculated one from the Alexandria database"}, "values": {"unscreened_plasma_energy_of_free_electrons_eV": 4.55, "least_unscreened_plasma_energy_over_polarisations_eV": 2.71, "polarisation_of_plasmon_and_onset": "along c", "lowest_plasmon_eV": 13.4, "interband_onset_eV": null, "reflectance_percent": {"450 nm": 52, "550 nm": 51, "633 nm": 53, "650 nm": 54}, "permittivity_at_633_nm": {"ε1": -2.6, "ε2": 17}, "interband_ε2": {"0.5 eV": 28, "0.75 eV": 32, "1 eV": 26, "1.25 eV": 25, "1.5 eV": 23, "2 eV": 16, "3 eV": 9.9, "5 eV": 6.6}, "plasmonic_quality_−ε1/ε2_at_633_nm": 0.15, "colour_CIELAB": {"L*": 77, "a*": 1, "b*": 0, "C*": 1}, "sunlight_absorbed_by_an_opaque_piece_percent": 43, "daylight_through_a_10_nm_film_percent": 27, "width_of_hyperbolic_range_eV": 0.2, "absorption_of_a_small_sphere_in_water_um2_per_um3": {"400 to 700 nm": 18, "700 to 1350 nm": 5.8}, "mean_interband_ε2_from_800_to_2500_nm": 27}, "ground_state": {"method": "r²SCAN", "program": "dft", "energy_above_hull_meV_per_atom": 90, "magnetic_order": "none"}, "notes_on_the_results": {"notes": ["The free electrons' plasma energy is 4.55 eV (4.7 along a, 2.7 along b and 5.7 along c). The plasmon is given for light polarised along c, where the crystal conducts best. That polarisation's ε₁ first rises through zero at 2.53 eV, but with an ε₂ of 12 that is too damped to count as a plasmon. The lowest zero that is sharp, or has little loss, is the plasmon at 13.40 eV.", "Up to 8 eV, the mean ε₂ of the transitions between bands has a local peak of 32 at 0.7 eV. For light polarised along c, the ε₂ of the transitions between bands is already over 1 at 0.3 eV, the lowest energy that is looked at, so no onset is given. A clear window, in which it stays under 1 just above the plasmon, is looked for only where the plasmon lies under 5 eV.", "At 633 nm, by axis, ε is 1.3 + 14i along a, −7.6 + 25i along b and −1.6 + 14i along c. Depending on the polarisation, it reflects 46% along a, 63% along b and 50% along c, a contrast of 18 points by the unrounded values.", "Between 0.5 and 5 eV, a small sphere of it in water absorbs with its most prominent peak at 3.29 eV, where its cross-section for each volume is 42 μm² per μm³ and ε is −2.4 + 5.0i for the polarisation that absorbs most. By 5 eV that cross-section has risen further, to 61. The sphere's plasmon needs ε₁ near −3.5 and a small ε₂.", "From 0.59 eV to 0.79 eV the crystal is hyperbolic: ε₁ is negative for one polarisation and positive for another, and in both larger in size than ε₂. The loss matters least at 0.66 eV, where ε is −13 + 46i along a, 21 + 17i along b and −61 + 52i along c. Its lower end is set by the positive ε₁, and just beyond it ε is 16 + 17i along b. Its upper end is set by the negative ε₁, and just beyond it ε is −41 + 41i along c."]}, "run_times": {"this_property": ["r²SCAN single point with independent-particle optics (8 atoms, 432 k-points, 216-point k-mesh for the optics, 135 bands, k·p interpolation between the k-points): 2.0 min on 4 vCPUs (AMD EPYC)."]}}